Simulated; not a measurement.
{"formula": "BaLaMgTaO6", "space_group": "F-43m", "property": "Seebeck coefficient against doping and temperature", "of": {"carriers": "holes"}, "method": {"name": "Boltzmann equation at a constant relaxation time, on r²SCAN's bands with spin–orbit coupling", "program": "The DFT code and BoltzTraP2 26.3.1", "known_error": "In our only tests with gaps over 1 eV in r²SCAN, on three oxides and TiCoSb, whose gaps reach 2.2 eV, it fell short of all 14 measured coefficients, typically by a third."}, "notes": ["BoltzTraP2 interpolated the bands from 59 k-points that symmetry leaves distinct, and misses further points near the edges by about 1 meV.", "Each mass is that of one parabolic band with as many holes and the same conductivity or Seebeck coefficient.", "While one sign of carrier conducts, the coefficient depends on how the relaxation time changes with energy, and not on its length. The second set of values has scattering in proportion to the density of states, which in doped crystals missed measurements by more, nearly always falling short, and sometimes had the wrong sign.", "Doping only moves the Fermi level in the static crystal's bands, which is crude at 10²¹ per cm³. Phonon drag and polarons are left out, and whether the crystal can be so doped or so heated isn't calculated.", "The remaining notes are on the crystal's structure and ground state.", "In a wide-gap oxide of Ti, V, Nb, Ta, Mo or W, the gap in r²SCAN is typically 0 to 15% below the measured edge of absorption, by our tests."], "caution": "Some of these results are doubtful; see the notes after them.", "values": {"net_doping_per_cm3": [1e+18, 1e+19, 1e+20, 1e+21], "seebeck_coefficient_microvolt_per_K": {"300 K": [760, 562, 365, 176], "600 K": [834, 636, 437, 241], "900 K": [870, 671, 473, 275]}, "seebeck_coefficient_with_scattering_by_density_of_states_microvolt_per_K": {"300 K": [700, 502, 309, 144], "600 K": [799, 600, 403, 212], "900 K": [840, 642, 443, 247]}, "conductivity_over_relaxation_time_1e18_per_ohm_m_s": {"300 K": [0.012, 0.12, 1.2, 12], "600 K": [0.012, 0.12, 1.2, 12], "900 K": [0.011, 0.11, 1.1, 11]}, "fermi_level_below_the_valence_band_top_eV": {"300 K": [-0.16, -0.1, -0.04, 0.04], "600 K": [-0.37, -0.26, -0.14, -0.01], "900 K": [-0.61, -0.43, -0.25, -0.06]}, "conductivity_mass_in_electron_masses": {"300 K": [2.3, 2.3, 2.3, 2.3], "600 K": [2.4, 2.4, 2.4, 2.4], "900 K": [2.6, 2.6, 2.6, 2.6]}, "seebeck_mass_in_electron_masses": {"300 K": [7.9, 7.9, 7.9, 7.8], "600 K": [7.0, 7.0, 7.0, 6.8], "900 K": [6.1, 6.1, 6.1, 6.0]}, "highest_power_factor_over_relaxation_time_1e10_W_per_m_K2_s": {"300 K": 39, "600 K": 68, "900 K": 81}, "doping_at_that_power_factor_per_cm3": {"300 K": 1e+21, "600 K": 1e+21, "900 K": 1e+21}, "seebeck_coefficient_at_that_power_factor_microvolt_per_K": {"300 K": 176, "600 K": 241, "900 K": 275}, "gap_of_these_bands_eV": 3.67}, "structure": {"cell": {"a": 8.049}, "sites": [["Ba", "4a", 0, 0, 0], ["La", "4b", 0.5, 0.5, 0.5], ["Mg", "4c", 0.25, 0.25, 0.25], ["Ta", "4d", 0.75, 0.75, 0.75], ["O", "24g", 0.5044, 0.25, 0.25]], "relaxed_in": "r²SCAN", "starting_structure": "a calculated one from the Materials Project"}, "ground_state": {"method": "r²SCAN", "program": "dft", "energy_above_hull_meV_per_atom": 58, "magnetic_order": "none"}, "notes_on_the_results": {"notes": ["The bands have a gap of 3.67 eV, against a gap of 3.69 eV without spin–orbit coupling. r²SCAN puts empty f bands too low and filled ones too high, so these results would be unreliable if the narrow f bands of La lay near a band edge, which this calculation doesn't tell.", "Within 0.3 eV of their top, the valence bands have maxima at Γ (one valley, shared by 2 bands), at Γ (one valley, 0.02 eV lower), at Γ (one valley, shared by 2 bands, 0.10 eV lower) and at Γ (one valley, 0.26 eV lower).", "The highest power factor is sought among the dopings of 10¹⁷ to 10²¹ per cm³ that give the coefficient the carriers' own sign, and leave the Fermi level within 0.5 eV of the gap. At 300, 600 and 900 K it is still rising at one of those limits."]}, "run_times": {"this_property": ["r²SCAN+SOC single point with band energies (10 atoms, 4×4×4 k-mesh, bands at 20 k-points): 28 s on 4 vCPUs (Intel Xeon).", "r²SCAN+SOC single point with band energies (10 atoms, 4×4×4 k-mesh, bands at 71 k-points): 29 s on 16 vCPUs (Intel Xeon).", "BoltzTraP2, band interpolation and Boltzmann transport (10 atoms, 34 bands, 59 irreducible k-points): 14 s on 4 vCPUs (AMD EPYC).", "BoltzTraP2, band interpolation and search for valleys (10 atoms, 34 bands, 59 irreducible k-points): 6 s on 4 vCPUs (AMD EPYC).", "Together these used 11 vCPU-minutes."]}}